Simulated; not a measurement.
{"formula": "Ba2LaNbO6", "space_group": "C2/m", "property": "point defect", "of": {"defect": "La on Nb's site"}, "method": {"name": "HSE06 supercell at one k-point, with the atoms held where r²SCAN left them after a search in PBEsol, and corrected for its size", "program": "VASP 6.6.1, with our DFT code for the band gap and the permittivities, and pydefect 0.10.1 for the correction"}, "notes": ["Charges from +2 to −2 were calculated, in a supercell of 60 atoms whose images lie 10.5 Å apart. There, at one mean-value k-point, away from Γ, VASP relaxed 18 defect structures with PBEsol, and then, with r²SCAN, the best at each charge that the defect held. A relaxation stops, often at its first step in the second functional, once it is predicted to gain under 4 meV more in the first or 8 meV in the second, and that gain is counted. One that runs out of steps may have up to 50 meV left. The size correction (after Kumagai and Oba) uses a static permittivity of 35 to 61 by axis.", "Each charge's spin was chosen at a k-point that splits degenerate levels, and in PBEsol unless another came close there, so a higher one may be the true one. Only the nearest neighbours are listed, so longer bonds may be left out.", "In such a compound of Nb, HSE06's gap may be too wide as well as too narrow, and the levels' depths err with it.", "The remaining notes are on the crystal's structure and ground state.", "In a wide-gap oxide of Ti, V, Nb, Ta, Mo or W, the gap in r²SCAN is typically 0 to 15% below the measured edge of absorption, by our tests."], "caution": "Some of these results are doubtful; see the notes after them.", "values": {"host_band_gap_eV": 4.58, "stable_charges": null, "transition_levels": [{"charges": "+2/+1", "above_valence_band_eV": null, "below_conduction_band_eV": null}, {"charges": "+1/-2", "above_valence_band_eV": null, "below_conduction_band_eV": null}]}, "structure": {"cell": {"a": 10.529, "b": 6.092, "c": 6.171, "beta": 125.13}, "sites": [["Ba", "4i", 0.2478, 0, 0.7407], ["La", "2a", 0, 0, 0], ["Nb", "2d", 0, 0.5, 0.5], ["O", "4i", 0.2738, 0, 0.2012], ["O", "8j", 0.0402, 0.2687, 0.3152]], "relaxed_in": "r²SCAN", "starting_structure": "a measured one from the Crystallography Open Database"}, "ground_state": {"method": "r²SCAN", "program": "our DFT code", "energy_above_hull_meV_per_atom": 0, "magnetic_order": "none"}, "notes_on_the_results": {"notes": ["VASP then ran HSE06 on six of the defect's structures and on the perfect cell, with the atoms held. Those are the states that were stable in r²SCAN or might become so, with any other spin that lay lowest in PBEsol but that neither of the two could hold, and the hybrid hasn't tested any other charge. The valence-band top is the perfect cell's highest level, moved by r²SCAN's step from its k-point to the true top, and the gap of 4.6 eV is HSE06's by our DFT code.", "The study in r²SCAN has these doubts. At a charge of +1, but for the move of the valence-band top to HSE06's, holes are bound hardly more deeply than in the perfect crystal, if at all, and may lie on the host. So that charge isn't counted. Whether a charge more positive than −1 is stable isn't known, since that turns on an energy that this method can't give. The hybrid ran only on its structures, so a level beside a charge of +1 isn't settled here either.", "As the Fermi level rises through the gap, the defect's charge seems to go from +2 to +1, then −2. (+2/+1) isn't settled, and came out 0.48 eV above the valence-band top and 4.10 eV below the conduction-band bottom. (+1/−2) isn't settled, and came out 1.17 eV above the valence-band top and 3.41 eV below the conduction-band bottom. It takes more than one electron at once (negative U), and there the charge 0 lies 0.57 eV higher and −1 lies 0.14 eV higher.", "Counting from the valence-band top, the study from r²SCAN's energies, in the same gap, has (+2/+1) at 0.92 eV; (+1/−1) at 1.22 eV; (−1/−2) at 1.33 eV. Not all of that study's levels are settled.", "At a charge of −2, it has 6 O at 2.33 Å, where Nb had 6 O at 2.01 Å. At a charge of +1, with one unpaired electron and 73% of the atoms' spin on two O, it has 6 O at 2.23 to 2.42 Å, where Nb had 6 O at 2.01 Å, and 2 O atoms have moved 1.1 to 1.2 Å off their sites, and two O have formed a bond of 1.48 Å. At a charge of +2, with two unpaired electrons and 67% of the atoms' spin on four O, it has 6 O at 2.19 to 2.40 Å, where Nb had 6 O at 2.01 Å, and lies 0.3 Å off the site, and 2 O atoms have moved 1.1 to 1.2 Å off their sites, and two O have formed a bond of 1.47 Å.", "At a charge of 0 at least one starting structure didn't settle, or rearranged the whole cell, and is left out. Where La has a partly filled d or f shell, its levels are less sure, since its structures and spins come from semilocal functionals, and a hybrid too can misplace such a shell.", "In r²SCAN another spin lay about as low at a charge of +1. The hybrid may not have been run with that spin, so such a charge may be more stable than it seems here."], "on_the_method": {"known_error": "This sort of defect wasn't checked systematically, but donors' levels deeper than 0.1 eV were 0.3 eV from measured ones on average, and anion vacancies' 0.5 eV."}}, "run_times": {"this_property": ["Our DFT code, r²SCAN single point (10 atoms, 60 k-points): 10 s on 4 vCPUs (Intel Xeon).", "Our DFT code, HSE06 single point with band energies (10 atoms, 3×3×3 k-mesh, bands at 6 k-points): 24 s on 16 vCPUs (AMD EPYC).", "Our DFT code, r²SCAN single point with band energies (10 atoms, 5×5×5 k-mesh, bands at 4 k-points): 19 s on 4 vCPUs (Intel Xeon).", "Our DFT code, r²SCAN DFPT Γ-point phonons, permittivity and Born charges with their ground state (10 atoms, 60 k-points, further k-points of its own for the field's response): 18 s on 16 vCPUs (AMD EPYC).", "pydefect, finite-size charge corrections, 29 runs: 2 to 6 s each on 4 vCPUs, summing to 78 s.", "Its runs, timed or not, include those on the perfect crystal, and the semilocal search for the defect's structures."]}}